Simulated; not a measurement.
{"material": "Sn(100) on N-ended Ta₂N(11−21) (ε-Fe₂N structure)", "family": "metal films on conducting carbides and nitrides", "design": {"metal": "Sn(100)", "substrate": "Ta2N(11-21):N"}, "interface": "Sn(100) on N-ended Ta₂N(11−21) (ε-Fe₂N structure)", "metal_structure": "β-tin", "model": "A clean film on a clean face, at 0 K. It is strained to a common cell with at least six of its atoms to a layer, and never to a smaller one or a multiple of that, even where the two lattices match, so it usually meets the face at many different sites. The work of adhesion is the work to part them, or twice the metal's surface energy if that is less. The contact angle follows from it by the Young–Dupré equation.", "method": "r²SCAN+rVV10 with PAW at 450 eV, in the DFT code. The learned potential PET-MAD searched for the face's reconstruction and the film's placing, and DFT relaxed the lowest that it found, with the ceramic's lower half held and the film's outer layers rigid. There is no dipole correction. Each material's crystal and surface energy, and an insulator's band edges, were calculated once beforehand, and aren't among this design's timed runs.", "check_against_measurements": {"summary": "The work of adhesion was compared with published wetting, mostly read at second hand (Samsonov 1980, Xiao 1996, Nicholas 1998, Frage 2002, and others). Nearly all is of liquid drops, whose works were divided by 0.78, the median ratio of the liquids' measured tensions to the calculated surface energies. Only six pairs on these crystals were scored, too few for a verdict. Changes between Ag, Cu, Co and Ni on TiN were 0.89 J/m² off, against 1.68 for predicting none. The one change of substrate was 2.7 J/m² off, against a single doubtful angle for Co on ZrN, so the least change is supported only for a change of metal. On TiN and TiC, Ag, Cu, Co and Sn came out 0.5 to 1.2 J/m² too high. Pairs that reacted in the laboratory or were disputed were left out, though some are allowed here, such as Co on TiC. The angle was not scored, and the height is unchecked. Those six are all on the rock salt structure. Two that were found later, Cu on Mo₂C and Ag on Ti₂SnC, were missed by 0.1 and 0.2 J/m². The second was calculated to wet fully, so its value is just twice silver's surface energy. The other structures are unchecked, as are films of Sb, Bi and compounds.", "properties": {"work of adhesion": {"bar": "missed, with an error in a change of 1.30 J/m² where at most 0.45 was allowed, on 4 independent changes where 8 were needed", "least_change_taken_as_resolved": "1.5 J/m²"}}}, "known_limit": "The work to part is the strained film's, while the metal's surface energy is the unstrained one. The contact angle, the cap on the work of adhesion and any interface energy therefore mix the two, and may be biased where the strain changes the film's area by over 5%, as it does in this cell. The size of that bias wasn't calculated.", "warnings": ["This face's ending names its highest atoms, or an ionic crystal's highest cation, which needn't make up its whole outer plane."], "work_of_adhesion_J_per_m2": 1.19, "work_to_part_J_per_m2": 1.21, "work_to_part_before_sides_relax_J_per_m2": 1.57, "work_to_part_by_PET_MAD_J_per_m2": 0.81, "given_back_as_sides_relax_J_per_m2": {"film": 0.14, "ceramic": 0.22}, "contact_angle_degrees": 0, "metal_surface_energy_J_per_m2": 0.59, "ceramic_surface_energy_mean_of_both_faces_J_per_m2": 2.89, "first_layer_above_highest_ceramic_atom_angstrom": 1.99, "first_layer_to_nearest_ceramic_atom": {"Sn–Ta": {"least_angstrom": 3.07, "mean_angstrom": 3.25, "film_atoms": 12, "film_atoms_near_the_least": 8, "near_means_within_angstrom": 0.35}, "Sn–N": {"least_angstrom": 2.24, "mean_angstrom": 2.85, "film_atoms": 12, "film_atoms_near_the_least": 4, "near_means_within_angstrom": 0.35}}, "in_the_top_angstrom_of_a_cell_of_the_bare_face": "4 N and 3 Ta", "area_angstrom2": 102.1, "film_principal_strains": [-0.034, -0.0483], "angle_as_laid_between_film_shortest_in_plane_bond_and_face_shortest_repeat_degrees": 24.0, "k_mesh": [3, 2, 1], "crystals": ["Ta₂N is indexed in P-31m, with a = 5.279 Å, c = 4.921 Å, as DFT relaxed it. It started from the Materials Project's entry mp-1079438, which PET-MAD relaxed first."], "structure_relaxed_by_PET_MAD": {"cell_angstrom": [[-5.792, 7.075, 0.0], [-8.641, -7.075, 0.0], [0.0, 0.0, 30.204]], "elements": ["Ta", "Ta", "Ta", "Ta", "Ta", "Ta", "N", "N", "Ta", "Ta", "Ta", "Ta", "Ta", "Ta", "N", "N", "N", "N", "Ta", "Ta", "Ta", "Ta", "Ta", "Ta", "N", "N", "Ta", "Ta", "Ta", "Ta", "Ta", "Ta", "N", "N", "N", "N", "Ta", "Ta", "Ta", "Ta", "Ta", "Ta", "N", "N", "Ta", "Ta", "Ta", "Ta", "Ta", "Ta", "N", "N", "N", "N", "Ta", "Ta", "Ta", "Ta", "Ta", "Ta", "N", "N", "Ta", "Ta", "Ta", "Ta", "Ta", "Ta", "N", "N", "N", "N", "Sn", "Sn", "Sn", "Sn", "Sn", "Sn", "Sn", "Sn", "Sn", "Sn", "Sn", "Sn", "Sn", "Sn", "Sn", "Sn", "Sn", "Sn", "Sn", "Sn", "Sn", "Sn", "Sn", "Sn", "Sn", "Sn", "Sn", "Sn", "Sn", "Sn", "Sn", "Sn", "Sn", "Sn", "Sn", "Sn", "Sn", "Sn", "Sn", "Sn", "Sn", "Sn", "Sn", "Sn", "Sn", "Sn", "Sn", "Sn"], "positions_angstrom": [[-10.752, -2.985, 5.674], [-9.327, 4.09, 5.674], [-12.839, -0.51, 5.656], [-5.622, -0.51, 5.656], [-8.921, -5.29, 5.663], [-7.496, 1.785, 5.663], [-5.354, 1.575, 5.519], [-6.779, -5.5, 5.519], [-5.172, 3.654, 5.948], [-6.596, -3.421, 5.948], [-3.223, 1.327, 5.938], [-10.44, 1.327, 5.938], [-8.438, -1.02, 5.875], [-7.014, 6.055, 5.875], [-8.677, -3.132, 5.5], [-7.253, 3.943, 5.5], [-12.303, -2.165, 6.831], [-5.086, -2.165, 6.831], [-5.487, 1.43, 7.822], [-6.912, -5.645, 7.822], [-8.816, -3.296, 7.852], [-7.391, 3.779, 7.852], [-10.763, -0.922, 7.803], [-3.546, -0.922, 7.803], [-8.65, -1.154, 7.96], [-1.434, -1.154, 7.96], [-1.248, 0.986, 8.215], [-8.465, 0.986, 8.215], [-5.119, 5.686, 8.199], [-6.543, -1.389, 8.199], [-3.157, 3.332, 8.212], [-4.582, -3.743, 8.212], [-12.25, -0.181, 9.187], [-5.033, -0.181, 9.187], [-8.388, -4.898, 9.187], [-6.963, 2.177, 9.187], [-8.796, -1.284, 10.171], [-1.589, -1.309, 10.133], [-3.571, 1.086, 10.184], [-10.77, 1.071, 10.171], [-5.496, 3.396, 10.2], [-6.935, -3.677, 10.16], [-3.373, 3.174, 10.422], [-4.801, -3.898, 10.355], [-11.748, -1.81, 10.522], [-4.566, -1.795, 10.493], [-9.872, -4.208, 10.625], [-8.457, 2.888, 10.622], [-6.541, 0.559, 10.533], [-13.749, 0.526, 10.496], [-8.119, -2.9, 13.646], [-6.8, 4.296, 13.645], [-10.245, -0.496, 11.53], [-3.047, -0.521, 11.479], [-3.536, 2.943, 12.608], [-10.799, 2.981, 12.474], [-5.478, 5.32, 12.539], [-6.919, -1.719, 12.549], [-1.511, 0.598, 12.462], [-8.746, 0.639, 12.601], [-6.636, 0.381, 12.664], [-13.856, 0.339, 12.639], [-6.374, 2.471, 12.844], [-7.821, -4.634, 12.727], [-4.568, 0.091, 12.883], [-11.794, 0.087, 12.883], [-9.876, -2.201, 12.845], [-8.494, 4.848, 12.753], [-3.022, 1.258, 13.645], [-10.391, 1.415, 13.63], [-12.045, -2.026, 12.704], [-4.859, -2.015, 12.701], [-19.316, 2.861, 15.562], [-23.571, -0.738, 15.475], [-17.342, 0.545, 15.763], [-21.634, -3.053, 15.769], [-21.194, 5.236, 15.75], [-25.462, 1.654, 15.761], [-20.286, -0.312, 15.691], [-16.412, 3.625, 15.554], [-18.333, -2.665, 15.649], [-14.401, 1.324, 15.628], [-22.279, 1.97, 15.537], [-18.257, 6.031, 15.694], [-22.205, 2.094, 18.682], [-18.065, 5.892, 18.715], [-20.251, -0.255, 18.71], [-16.141, 3.531, 18.672], [-18.313, -2.606, 18.687], [-14.209, 1.179, 18.65], [-19.368, 3.068, 18.672], [-23.685, -0.519, 18.67], [-17.429, 0.733, 18.896], [-21.755, -2.849, 18.867], [-21.279, 5.452, 18.867], [-25.623, 1.865, 18.88], [-18.986, 2.598, 21.771], [-23.307, -0.94, 21.771], [-17.056, 0.239, 21.771], [-21.376, -3.298, 21.771], [-20.917, 4.956, 21.771], [-25.238, 1.418, 21.771], [-20.664, 0.239, 21.771], [-16.343, 3.777, 21.771], [-18.733, -2.119, 21.771], [-14.413, 1.418, 21.771], [-22.595, 2.598, 21.771], [-18.274, 6.135, 21.771], [-22.112, 2.008, 24.704], [-17.791, 5.545, 24.704], [-20.181, -0.35, 24.704], [-15.861, 3.187, 24.704], [-18.25, -2.708, 24.704], [-13.93, 0.829, 24.704], [-19.469, 3.187, 24.704], [-23.79, -0.35, 24.704], [-17.538, 0.829, 24.704], [-21.859, -2.708, 24.704], [-21.4, 5.545, 24.704], [-25.72, 2.008, 24.704]]}, "structure_relaxed_by_DFT": {"cell_angstrom": [[-5.792, 7.075, 0.0], [-8.641, -7.075, 0.0], [0.0, 0.0, 30.204]], "elements": ["Ta", "Ta", "Ta", "Ta", "Ta", "Ta", "N", "N", "Ta", "Ta", "Ta", "Ta", "Ta", "Ta", "N", "N", "N", "N", "Ta", "Ta", "Ta", "Ta", "Ta", "Ta", "N", "N", "Ta", "Ta", "Ta", "Ta", "Ta", "Ta", "N", "N", "N", "N", "Ta", "Ta", "Ta", "Ta", "Ta", "Ta", "N", "N", "Ta", "Ta", "Ta", "Ta", "Ta", "Ta", "N", "N", "N", "N", "Ta", "Ta", "Ta", "Ta", "Ta", "Ta", "N", "N", "Ta", "Ta", "Ta", "Ta", "Ta", "Ta", "N", "N", "N", "N", "Sn", "Sn", "Sn", "Sn", "Sn", "Sn", "Sn", "Sn", "Sn", "Sn", "Sn", "Sn", "Sn", "Sn", "Sn", "Sn", "Sn", "Sn", "Sn", "Sn", "Sn", "Sn", "Sn", "Sn", "Sn", "Sn", "Sn", "Sn", "Sn", "Sn", "Sn", "Sn", "Sn", "Sn", "Sn", "Sn", "Sn", "Sn", "Sn", "Sn", "Sn", "Sn", "Sn", "Sn", "Sn", "Sn", "Sn", "Sn"], "positions_angstrom": [[-10.752, -2.985, 5.674], [-9.327, 4.09, 5.674], [-12.839, -0.51, 5.656], [-5.622, -0.51, 5.656], [-8.921, -5.29, 5.663], [-7.496, 1.785, 5.663], [-5.354, 1.575, 5.519], [-6.779, -5.5, 5.519], [-5.172, 3.654, 5.948], [-6.596, -3.421, 5.948], [-3.223, 1.327, 5.938], [-10.44, 1.327, 5.938], [-8.438, -1.02, 5.875], [-7.014, 6.055, 5.875], [-8.677, -3.132, 5.5], [-7.253, 3.943, 5.5], [-12.303, -2.165, 6.831], [-5.086, -2.165, 6.831], [-5.487, 1.43, 7.822], [-6.912, -5.645, 7.822], [-8.816, -3.296, 7.852], [-7.391, 3.779, 7.852], [-10.763, -0.922, 7.803], [-3.546, -0.922, 7.803], [-8.65, -1.154, 7.96], [-1.434, -1.154, 7.96], [-1.248, 0.986, 8.215], [-8.465, 0.986, 8.215], [-5.119, 5.686, 8.199], [-6.543, -1.389, 8.199], [-3.157, 3.332, 8.212], [-4.582, -3.743, 8.212], [-12.25, -0.181, 9.187], [-5.033, -0.181, 9.187], [-8.388, -4.898, 9.187], [-6.963, 2.177, 9.187], [-8.807, -1.285, 10.157], [-1.604, -1.313, 10.1], [-3.561, 1.08, 10.167], [-10.755, 1.066, 10.169], [-5.488, 3.401, 10.204], [-6.922, -3.689, 10.146], [-3.371, 3.174, 10.455], [-4.805, -3.893, 10.388], [-11.75, -1.8, 10.531], [-4.582, -1.783, 10.492], [-9.874, -4.184, 10.587], [-8.468, 2.901, 10.587], [-6.546, 0.578, 10.536], [-13.745, 0.531, 10.504], [-8.096, -2.846, 13.63], [-6.791, 4.37, 13.639], [-10.24, -0.487, 11.52], [-3.039, -0.526, 11.448], [-3.517, 2.956, 12.639], [-10.79, 3.006, 12.504], [-5.467, 5.36, 12.53], [-6.922, -1.669, 12.516], [-1.554, 0.615, 12.44], [-8.779, 0.693, 12.596], [-6.651, 0.406, 12.682], [-13.888, 0.356, 12.653], [-6.397, 2.509, 12.835], [-7.88, -4.584, 12.677], [-4.583, 0.123, 12.825], [-11.823, 0.124, 12.842], [-9.853, -2.188, 12.814], [-8.48, 4.838, 12.699], [-3.035, 1.216, 13.659], [-10.435, 1.415, 13.649], [-12.027, -1.997, 12.686], [-4.871, -1.971, 12.663], [-19.296, 2.917, 15.523], [-23.607, -0.703, 15.522], [-17.294, 0.612, 15.814], [-21.637, -2.995, 15.805], [-21.174, 5.266, 15.802], [-25.407, 1.735, 15.819], [-20.24, -0.288, 15.688], [-16.372, 3.634, 15.539], [-18.282, -2.636, 15.514], [-14.344, 1.361, 15.535], [-22.252, 1.984, 15.507], [-18.218, 6.073, 15.669], [-22.242, 2.148, 18.61], [-18.06, 5.886, 18.656], [-20.292, -0.209, 18.651], [-16.142, 3.536, 18.619], [-18.349, -2.557, 18.5], [-14.209, 1.191, 18.513], [-19.349, 3.034, 18.59], [-23.665, -0.532, 18.634], [-17.396, 0.711, 18.853], [-21.736, -2.879, 18.835], [-21.261, 5.421, 18.836], [-25.591, 1.862, 18.843], [-18.963, 2.591, 21.726], [-23.283, -0.947, 21.726], [-17.032, 0.232, 21.726], [-21.353, -3.305, 21.726], [-20.894, 4.949, 21.726], [-25.214, 1.412, 21.726], [-20.64, 0.232, 21.726], [-16.32, 3.77, 21.726], [-18.71, -2.126, 21.726], [-14.389, 1.412, 21.726], [-22.571, 2.591, 21.726], [-18.251, 6.128, 21.726], [-22.088, 2.001, 24.659], [-17.768, 5.538, 24.659], [-20.158, -0.357, 24.659], [-15.837, 3.18, 24.659], [-18.227, -2.715, 24.659], [-13.906, 0.822, 24.659], [-19.446, 3.18, 24.659], [-23.766, -0.357, 24.659], [-17.515, 0.822, 24.659], [-21.835, -2.715, 24.659], [-21.376, 5.538, 24.659], [-25.697, 2.001, 24.659]]}, "work_of_adhesion_is_capped": "The calculated work to part is larger than the metal's own work of cohesion, so the work of adhesion is the latter. The work to part is the interface's, and a margin of under about 0.1 J/m² doesn't settle which would break first.", "run_times": ["search of a film's placings with PET-MAD (120 atoms): 97 s on 16 vCPUs (AMD EPYC).", "r²SCAN+rVV10 relaxation of a slab, 5 runs (48 to 120 atoms): 60 to 372 s each on 16 vCPUs (AMD EPYC, Intel Xeon)."]}